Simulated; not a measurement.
{"formula": "Sc2Mn2Ni15", "space_group": "R-3m", "property": "Bader charges", "method": {"name": "r²SCAN, with Bader's analysis of the density", "program": "our DFT code", "known_error": "In our tests on over 100 crystals, our DFT code's and VASP's mean charges of an element differed by 0.01 e in the median, and by about 0.3 e at most, in perchlorates, where our DFT code's match a calculation with all the electrons."}, "notes": ["Sites are numbered by element in the order of the structure's list, and are given only where an element's atoms differ by 0.05 e or more.", "A Bader charge is not an oxidation state: in a salt it's usually smaller, and in an alloy it also counts how the atoms share the space.", "Our own script averages the atoms' charges, and gives any maximum of the density on a bond between two like atoms of a non-metal or metalloid to those atoms.", "Electrons between the atoms, as in an electride, count as an atom's unless the density has a maximum there.", "The remaining notes are on the crystal's structure and ground state.", "r²SCAN can give a metal moments that are too large, or that the real one lacks, and can choose the wrong order."], "values": {"mean_charges_e": {"Sc": 1.68, "Mn": 0.6, "Ni": -0.3}, "charges_of_unlike_sites_e": {"Ni1": -0.32, "Ni2": -0.26, "Ni3": -0.34}, "mean_basin_volumes_Å3": {"Sc": 10.8, "Mn": 11.3, "Ni": 12.4}}, "structure": {"cell": {"a": 8.139, "c": 12.019}, "sites": [["Sc", "6c", 0, 0, 0.3492], ["Mn", "6c", 0, 0, 0.1042], ["Ni", "9d", 0.5, 0, 0.5], ["Ni", "18f", 0.304, 0, 0], ["Ni", "18h", 0.1647, 0.8353, 0.4883]], "relaxed_in": "r²SCAN", "starting_structure": "a calculated one from the Alexandria database"}, "ground_state": {"method": "r²SCAN", "program": "our DFT code", "energy_above_hull_meV_per_atom": 63, "magnetic_order": "ferromagnetic"}, "run_times": {"this_property": ["Our DFT code, r²SCAN single point with Bader charges (19 atoms, 400 k-points, spin-polarised): 55 s on 16 vCPUs (AMD EPYC)."]}}